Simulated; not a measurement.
{"formula": "Sr3Al3N5", "space_group": "P-1", "property": "Seebeck coefficient against doping and temperature", "of": {"carriers": "electrons"}, "method": {"name": "Boltzmann equation at a constant relaxation time, on r²SCAN's bands with spin–orbit coupling", "program": "The DFT code and BoltzTraP2 26.3.1", "known_error": "In our only tests with gaps over 1 eV in r²SCAN, on three oxides and TiCoSb, whose gaps reach 2.2 eV, it fell short of all 14 measured coefficients, typically by a third."}, "notes": ["BoltzTraP2 interpolated the bands from 223 k-points that symmetry leaves distinct, and misses further points near the edges by about 1 meV.", "Each mass is that of one parabolic band with as many electrons and the same conductivity or Seebeck coefficient.", "The values without an axis are for grains of all orientations side by side. In so low a symmetry the axes are the conductivity's principal ones, which are found anew at each doping and temperature.", "While one sign of carrier conducts, the coefficient depends on how the relaxation time changes with energy, and not on its length. The second set of values has scattering in proportion to the density of states, which in doped crystals missed measurements by more, nearly always falling short, and sometimes had the wrong sign.", "Doping only moves the Fermi level in the static crystal's bands, which is crude at 10²¹ per cm³. Phonon drag and polarons are left out, and whether the crystal can be so doped or so heated isn't calculated.", "The remaining notes are on the crystal's structure and ground state.", "The gap in r²SCAN is typically 20 to 30% too narrow, by our tests."], "values": {"net_doping_per_cm3": [1e+18, 1e+19, 1e+20, 1e+21], "seebeck_coefficient_microvolt_per_K": {"300 K": [-356, -171, -49, -29], "600 K": [-449, -256, -99, -46], "900 K": [-514, -320, -151, -60]}, "seebeck_coefficient_with_scattering_by_density_of_states_microvolt_per_K": {"300 K": [-305, -128, -23, 64], "600 K": [-393, -202, -45, 95], "900 K": [-448, -253, -77, 73]}, "seebeck_coefficient_by_axis_microvolt_per_K": {"best conducting": {"300 K": [-357, -172, -51, -41], "600 K": [-451, -258, -104, -62], "900 K": [-520, -325, -160, -77]}, "second": {"300 K": [-357, -172, -50, -24], "600 K": [-450, -257, -100, -38], "900 K": [-515, -320, -150, -51]}, "third": {"300 K": [-355, -170, -47, -8], "600 K": [-445, -252, -92, -23], "900 K": [-507, -311, -140, -41]}}, "conductivity_over_relaxation_time_1e18_per_ohm_m_s": {"300 K": [0.079, 0.78, 6.8, 25], "600 K": [0.073, 0.72, 6.2, 22], "900 K": [0.061, 0.6, 5.0, 20]}, "conductivity_over_relaxation_time_by_axis_1e18_per_ohm_m_s": {"best conducting": {"300 K": [0.088, 0.86, 7.7, 35], "600 K": [0.082, 0.81, 7.1, 31], "900 K": [0.07, 0.68, 5.8, 27]}, "second": {"300 K": [0.081, 0.8, 7.0, 25], "600 K": [0.076, 0.75, 6.4, 22], "900 K": [0.063, 0.62, 5.2, 19]}, "third": {"300 K": [0.069, 0.67, 5.6, 16], "600 K": [0.063, 0.61, 5.1, 14], "900 K": [0.051, 0.5, 4.0, 13]}}, "fermi_level_above_the_conduction_band_bottom_eV": {"300 K": [-0.04, 0.03, 0.21, 0.48], "600 K": [-0.14, -0.01, 0.19, 0.45], "900 K": [-0.27, -0.09, 0.14, 0.42]}, "conductivity_mass_in_electron_masses": {"300 K": [0.36, 0.36, 0.42, 1.1], "600 K": [0.38, 0.39, 0.45, 1.3], "900 K": [0.46, 0.47, 0.57, 1.4]}, "seebeck_mass_in_electron_masses": {"300 K": [0.34, 0.35, 0.36, 0.95], "600 K": [0.35, 0.36, 0.38, 0.77], "900 K": [0.39, 0.4, 0.44, 0.69]}, "highest_power_factor_over_relaxation_time_1e10_W_per_m_K2_s": {"300 K": 2.4, "600 K": 6.4, "900 K": 11}, "doping_at_that_power_factor_per_cm3": {"300 K": 7e+20, "600 K": 5e+19, "900 K": 1e+20}, "seebeck_coefficient_at_that_power_factor_microvolt_per_K": {"300 K": -34, "600 K": -138, "900 K": -136}, "with_a_coefficient_of_at_least_100_microvolt_per_K": {"highest_power_factor_over_relaxation_time_1e10_W_per_m_K2_s": {"300 K": 2.4}, "doping_at_that_power_factor_per_cm3": {"300 K": 2e+19}, "seebeck_coefficient_at_that_power_factor_microvolt_per_K": {"300 K": -134}}, "gap_of_these_bands_eV": 2.71}, "structure": {"cell": {"a": 5.729, "b": 7.249, "c": 8.57, "alpha": 108.91, "beta": 102.72, "gamma": 96.12}, "sites": [["Sr", "2i", 0.1638, 0.1556, 0.2083], ["Sr", "2i", 0.1693, 0.3582, 0.8787], ["Sr", "2i", 0.3115, 0.9229, 0.6085], ["Al", "2i", 0.2006, 0.4615, 0.5758], ["Al", "2i", 0.3891, 0.6144, 0.2912], ["Al", "2i", 0.4104, 0.8178, 0.9735], ["N", "2i", 0.1236, 0.5516, 0.387], ["N", "2i", 0.2706, 0.0194, 0.9111], ["N", "2i", 0.2815, 0.7197, 0.1213], ["N", "2i", 0.3249, 0.225, 0.5317], ["N", "2i", 0.4487, 0.6081, 0.7818]], "relaxed_in": "r²SCAN", "starting_structure": "a calculated one from the Materials Project"}, "ground_state": {"method": "r²SCAN", "program": "dft", "energy_above_hull_meV_per_atom": 0, "magnetic_order": "none"}, "notes_on_the_results": {"notes": ["The bands have a gap of 2.71 eV, against a gap of 2.70 eV without spin–orbit coupling.", "Within 0.3 eV of their bottom, the conduction bands have minima at Γ (one valley).", "The highest power factor is sought among the dopings of 10¹⁷ to 10²¹ per cm³ that give the coefficient the carriers' own sign, and leave the Fermi level within 0.5 eV of the gap. At 300 K its coefficient is under 100 μV/K in size, so the carriers' own conduction of heat would leave a poor thermoelectric."]}, "run_times": {"this_property": ["r²SCAN+SOC single point with band energies, 3 runs (22 atoms, 36 k-points): from 30 s (bands at 32 k-points) to 3.5 min (bands at 160 k-points) on 16 vCPUs (Intel Xeon), summing to 5.3 min.", "BoltzTraP2, band interpolation and Boltzmann transport (22 atoms, 15 bands, 223 irreducible k-points): 4 s on 4 vCPUs (AMD EPYC).", "BoltzTraP2, band interpolation and search for valleys (22 atoms, 15 bands, 223 irreducible k-points): 2 s on 4 vCPUs (AMD EPYC).", "Together these used 86 vCPU-minutes."]}}